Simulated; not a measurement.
{"formula": "SrNi4Zn8", "space_group": "I4/mmm", "property": "Bader charges", "method": {"name": "r²SCAN, with Bader's analysis of the density", "program": "our DFT code", "known_error": "In our tests on over 100 crystals, our DFT code's and VASP's mean charges of an element differed by 0.01 e in the median, and by about 0.3 e at most, in perchlorates, where our DFT code's match a calculation with all the electrons."}, "notes": ["Sites are numbered by element in the order of the structure's list, and are given only where an element's atoms differ by 0.05 e or more.", "A Bader charge is not an oxidation state: in a salt it's usually smaller, and in an alloy it also counts how the atoms share the space.", "Our own script averages the atoms' charges, and gives any maximum of the density on a bond between two like atoms of a non-metal or metalloid to those atoms.", "Electrons between the atoms, as in an electride, count as an atom's unless the density has a maximum there."], "structure": {"cell": {"a": 8.599, "c": 5.01}, "sites": [["Sr", "2a", 0, 0, 0], ["Ni", "8f", 0.25, 0.25, 0.25], ["Zn", "8i", 0.3437, 0, 0], ["Zn", "8j", 0.2666, 0.5, 0]], "relaxed_in": "r²SCAN", "starting_structure": "a calculated one from the Alexandria database"}, "values": {"mean_charges_e": {"Sr": 1.31, "Ni": -0.4, "Zn": 0.04}, "charges_of_unlike_sites_e": {"Zn1": 0.07, "Zn2": 0.0}, "mean_basin_volumes_Å3": {"Sr": 16.4, "Ni": 13.8, "Zn": 14.2}}, "ground_state": {"method": "r²SCAN", "program": "our DFT code", "energy_above_hull_meV_per_atom": 39, "magnetic_order": "none"}, "run_times": {"this_property": ["Our DFT code, r²SCAN single point with Bader charges (13 atoms, 500 k-points): 42 s on 4 vCPUs (AMD EPYC)."]}}